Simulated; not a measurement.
{"formula": "Cs3UCl8", "space_group": "P6_3mc", "property": "magnetic ordering temperature, exchange couplings and magnons", "method": {"name": "r²SCAN+U (U = 1 eV on uranium) fit to collinear orders' energies, with a classical Monte Carlo", "program": "The DFT code and UppASD 6.0.2", "known_error": "Our tests had too few crystals with such spins to give its error."}, "notes": ["These values belong to the calculated collinear order, which may well not be the real one, and another order would have others.", "The couplings are from the energies of collinear orders, with the relaxed crystal held. 8 runs were made, in cells of up to 48 atoms. The k-meshes have 8 to 27 points.", "The remaining notes are on the crystal's structure and ground state.", "The ground state's moments on uranium are the spins alone, without the orbital moments that spin–orbit coupling brings. The real moments on uranium, and their order, may be quite different, or they may vanish.", "In our tests on UO₂, CeO₂ and CeF₃, the gap in r²SCAN+U was about 1 to 3 eV too narrow (against the measured gaps in Chen and Kaltsoyannis, J. Phys. Chem. C 126, 11426, 2022; Lukens et al., Chemical Science, 2023; and Itoh et al., Journal of Luminescence, 2009).", "With spin–orbit coupling a gap in r²SCAN+U is usually too narrow, so it needn't be nearer the real one than the gap without.", "r²SCAN+U can choose the wrong magnetic order, or give one to a crystal that really has none."], "caution": "Some of these results are doubtful; see the notes after them.", "structure": {"cell": {"a": 10.355, "c": 8.931}, "sites": [["Cs", "6c", 0.1532, 0.8468, 0], ["U", "2b", "1/3", "2/3", 0.4264], ["Cl", "2a", 0, 0, 0.2512], ["Cl", "2b", "1/3", "2/3", 0.1107], ["Cl", "6c", 0.2205, 0.7795, 0.6068], ["Cl", "6c", 0.4712, 0.5288, 0.3352]], "relaxed_in": "r²SCAN+U (U = 1 eV on uranium)", "starting_structure": "a calculated one from the Alexandria database"}, "values": {"curie_temperature_K": null}, "ground_state": {"method": "r²SCAN+U", "program": "dft", "energy_above_hull_meV_per_atom": 21, "magnetic_order": "ferromagnetic", "kind_of_order_is_decided_in_this_method": false}, "notes_on_the_results": {"notes": ["Because of the f moments of U, none of the figures below is given as a value.", "They are fitted to E = −Σ J e·e over pairs of unit vectors, so a positive J favours parallel spins. There are 2 couplings, out to 8.9 Å, which take in those of longer bonds. The fit misses the energies by 0.00 meV per spin, where those energies span 0.02 meV per spin. The spins are U 1.0 μB, by the orders' net moments. Spin–orbit coupling is left out, and the functional describes the f moments of U badly, so what follows may be far from the truth.", "No coupling reaches 0.01 meV, so its spins are as good as free, and there are no values.", "The remaining notes are on the crystal's structure and ground state.", "The magnetic order is undecided, since the lowest states are too close to rank with confidence. The spins lie 7.5 Å or more apart and hardly couple, so they would be paramagnetic at all but the lowest temperatures.", "The gap depends on the order: in r²SCAN+U and on the same k-points, another state, with opposed spins and no net moment, has a gap that is 0.08 eV wider."]}, "run_times": {"this_property": ["r²SCAN+U single point, 7 runs (spin-polarised): from 53 s (24 atoms, 3×3×3 k-mesh) to 3.8 min (48 atoms, 16 k-points) on 16 vCPUs (Intel Xeon), summing to 18 min.", "r²SCAN+U single point (24 atoms, 3×3×3 k-mesh, spin-polarised): 3.1 min on 4 vCPUs (Intel Xeon).", "Together these used 5.1 vCPU-hours."]}}